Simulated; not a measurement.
{"formula": "RbKSnCl4", "space_group": "I4mm", "property": "effective masses", "method": {"name": "r²SCAN+rVV10 without spin–orbit coupling or phonons, as the bare bands' conductivity masses, averaged over each edge's carriers at 300 K", "program": "The DFT code and BoltzTraP2 26.3.1", "known_error": "In our tests against HSE06 with spin–orbit coupling, r²SCAN's mean masses were 8% off for the electrons of 12 semiconductors and 13% off for the holes of nine, which were mostly too light."}, "notes": ["A carrier's mass is the harmonic mean over directions.", "The distance to the next band is the least at one k-point, among the states within 0.1 eV of the edge.", "Spin–orbit coupling on its heavy atoms can change the masses markedly.", "Values are capped at 50 mₑ. A heavier mass is only rough, and the interpolation's noise can make it far too light.", "Coordinates of k are in the reciprocal axes of the conventional cell.", "The remaining notes are on the crystal's structure and ground state.", "The gap of a halide in r²SCAN+rVV10 is typically 25 to 35% too narrow, by our tests.", "With spin–orbit coupling a gap in r²SCAN+rVV10 is usually too narrow, so it needn't be nearer the real one than the gap without."], "values": {"electron_mass_mₑ": 0.37, "electron_masses_by_direction_mₑ": {"in the ab plane": 0.25, "along c": 9.0}, "electron_density_of_states_mass_mₑ": 1.1, "effective_density_of_conduction_states_at_300_K_per_cm3": 2.7e+19, "conduction_bottom_at": "zone-boundary point k = (0.5, 0.5, 0)", "distance_to_the_next_conduction_band_eV": 0.0, "hole_mass_mₑ": 0.23, "hole_masses_by_direction_mₑ": {"in the ab plane": 0.15, "along c": "over 50"}, "hole_density_of_states_mass_mₑ": 0.84, "effective_density_of_valence_states_at_300_K_per_cm3": 1.9e+19, "valence_top_at": "zone-boundary point k = (0.5, 0.5, 0)", "distance_to_the_next_valence_band_eV": 2.73}, "structure": {"cell": {"a": 5.456, "c": 16.166}, "sites": [["Rb", "2a", 0, 0, 0], ["K", "2a", 0, 0, 0.2747], ["Sn", "2a", 0, 0, 0.6386], ["Cl", "2a", 0, 0, 0.4609], ["Cl", "2a", 0, 0, 0.8056], ["Cl", "4b", 0, 0.5, 0.1452]], "relaxed_in": "r²SCAN+rVV10", "starting_structure": "a calculated one from the Alexandria database"}, "ground_state": {"method": "r²SCAN+rVV10", "program": "dft", "energy_above_hull_meV_per_atom": 93, "magnetic_order": "none"}, "notes_on_the_results": {"notes": ["Holes, whose edge lies at the zone-boundary point k = (0.5, 0.5, 0): 0.15 mₑ in the ab plane and 20000 along c, with a harmonic mean of 0.23. Their density-of-states mass, with all bands and valleys, is 0.84 mₑ. At the edge's own wavevector, the next band lies 2.83 eV lower. Among the states within 0.1 eV of the edge, that vertical distance falls to about 2.73 eV."]}, "run_times": {"this_property": ["r²SCAN+rVV10 single point with band energies (7 atoms, 36 k-points, bands at 30 k-points): 14 s on 4 vCPUs (Intel Xeon).", "r²SCAN+rVV10 single point with band energies, 5 runs (7 atoms, 36 k-points): from 5 s (bands at 107 k-points) to 28 s (bands at 320 k-points) on 16 vCPUs (Intel Xeon), summing to 73 s.", "BoltzTraP2, band interpolation and Boltzmann transport (7 atoms, 3 bands, 629 irreducible k-points): 12 s on 4 vCPUs (AMD EPYC).", "Together these used 21 vCPU-minutes."]}}